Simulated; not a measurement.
{"formula": "Nb3MoRu2", "space_group": "Cmmm", "property": "relaxed structure and formation energy", "method": {"name": "r²SCAN", "program": "dft", "known_error": "On alloys and other crystals with few anions or none in our tests, it missed measured formation enthalpies by 0.05 eV per atom and volumes by 1.5% on average. Its competing phases and elements may have used any of our builds. Put on one zero, their energies agreed within 0.13 meV per atom in nine of ten, but about one magnetic run in fifty ended in another state."}, "notes": ["A learned potential took the relaxation's first steps, and DFT finished it. No distortion of lower symmetry was looked for, except any that an order of spins or orbitals brings, so the crystal may be unstable against one.", "The hull is built from a list of measured and predicted phases of these elements, in the same method. Most of those were relaxed by a learned potential and then loosely by DFT, which in a few left the potential's cell as it was.", "In our tests the cohesive energies of 22 transition metals missed by 0.4 eV per atom on average, and a compound carries its elements' errors in proportion.", "The states at the Fermi level are averaged over about 0.1 eV.", "A label such as Nb1 counts that element's sites, in the structure's order.", "The formation energy is relative to bcc Nb, bcc Mo and hcp Ru.", "Our list of phases has no other structure of this formula, so none was compared."], "values": {"formation_energy_eV_per_atom": -0.277, "energy_above_hull_meV_per_atom": 15, "cohesive_energy_eV_per_atom": 6.53, "band_gap_eV": 0.0, "states_at_fermi_level_per_eV_per_atom": 0.61, "unenhanced_sommerfeld_coefficient_mJ_per_K2_per_mol_of_atoms": 1.44, "density_g_per_cm3": 9.96, "volume_Å3_per_atom": 16.03, "magnetic_order": "none", "dimensions_of_bonding": 3, "is_polar": false, "nearest_neighbours_Å": {"Nb–Mo": 2.72, "Nb–Ru": 2.75}, "neighbours": {"Nb1": "4 Mo at 2.75 Å, 4 Ru at 2.79 Å and 6 Nb (4 at 3.15 and 2 at 3.18 Å)", "Nb2": "2 Mo at 2.72 Å, 6 Ru at 2.75 Å and 6 Nb (2 at 3.15, 2 at 3.18 and 2 at 3.23 Å)", "Mo": "8 Nb (4 at 2.72 and 4 at 2.75 Å), 2 Mo at 3.18 Å and 4 Ru at 3.20 Å", "Ru": "8 Nb (6 at 2.75 and 2 at 2.79 Å), 4 Ru (2 at 3.12 and 2 at 3.18 Å) and 2 Mo at 3.20 Å"}, "lowest_mixture_of_other_formulas": [{"formula": "Nb2MoRu", "space_group": "Fm-3m", "share_of_atoms": 0.667, "formation_energy_eV_per_atom": -0.284, "structure_is_from": "the Materials Project"}, {"formula": "NbRu", "space_group": "Immm", "share_of_atoms": 0.333, "formation_energy_eV_per_atom": -0.309, "structure_is_by_analogy": true}], "energy_above_that_mixture_meV_per_atom": 15}, "structure": {"cell": {"a": 4.481, "b": 13.487, "c": 3.184}, "sites": [["Nb", "2a", 0, 0, 0], ["Nb", "4i", 0, 0.3361, 0], ["Mo", "2c", 0.5, 0, 0.5], ["Ru", "4j", 0, 0.1696, 0.5]], "relaxed_in": "r²SCAN", "before_relaxation": {"source": "a calculated one from the Alexandria database", "space_group": "Cmmm", "cell": {"a": 4.497, "b": 13.553, "c": 3.216}, "sites": [["Nb", "2a", 0, 0, 0], ["Nb", "4i", 0, 0.3362, 0], ["Mo", "2c", 0.5, 0, 0.5], ["Ru", "4j", 0, 0.1697, 0.5]]}}, "notes_on_the_results": {"notes": ["No lower state came from starting with parallel or opposed spins."]}, "run_times": {"relaxation_and_ground_state": ["The learned potential PET-MAD, first guess at the structure, which DFT may not use (6 atoms): 17 s on 4 vCPUs (AMD EPYC).", "r²SCAN single point, 11 runs: from 7 s (6 atoms, 105 k-points, spin-polarised) to 35 s (12 atoms, 168 k-points, spin-polarised, light settings) on 4 vCPUs (AMD EPYC), summing to 2.9 min.", "r²SCAN single point (12 atoms, 168 k-points, spin-polarised, light settings): 15 s on 16 vCPUs (AMD EPYC).", "r²SCAN relaxation (6 atoms, 384 k-points, 5 steps): 17 s on 4 vCPUs (AMD EPYC).", "r²SCAN single point with band energies (6 atoms, 432 k-points, bands at 359 k-points): 8 s on 16 vCPUs (AMD EPYC).", "Together these used 20 vCPU-minutes."]}}